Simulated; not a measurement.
{"title": "the dangling bond of (*Si)₂(*SiCl)Si• taking Cl from BCl₃, on Si(100)-(2×1), with one Cl on each dimer atom", "sort": "a dangling bond's halogenation", "process": "chemical etching, by neutral molecules or atoms in a vacuum, with no ions, light or solvent", "equation": "(*Si)₂(*SiCl)Si• + BCl₃(g) → (*Si)₂(*SiCl)SiCl + BCl₂(g)", "notation": "A star marks an atom that is bound to the rest of the solid, a dot a dangling bond, and (g) one molecule or atom in the gas.", "surface": "Si(100)-(2×1), with one Cl on each dimer atom. On the reacting Si atom, Cl was taken off, which leaves a dangling bond.", "molecules": ["BCl₃, boron trichloride"], "series": [{"series": "A dangling bond takes a halogen from a molecule (the surface: Si(100)-(2×1), with one Cl on each dimer atom; the site: 1; the atom's end groups: none; the atom's bonds to the solid: 3)", "what_changes": "the etchant", "here": "BCl₃"}, {"series": "A dangling bond takes a halogen from a molecule (the etchant: BCl₃; the atom's end groups: none; the atom's bonds to the solid: 3)", "what_changes": "the surface and its site", "here": "Si(100)-(2×1), with one Cl on each dimer atom; site 1; (*Si)₂(*SiCl)Si"}], "method": {"slab": "The slab was cut from the bulk crystal, with 7 atomic layers and an H-capped back. The lowest 2 layers and their H are held. For this record DFT relaxed all but the 32 held atoms of the slab's 79 (Si₅₆H₁₆Cl₇), in a periodic cell of 10.87 by 10.87 Å at 90° (1.18 nm²) that is 27.5 Å high.", "dft": "Plane-wave PAW DFT, with a cutoff of 510 eV (around which the plane waves fade out), a 2×2 mesh of k-points shifted from Γ by 0.5 and 0.5 of a step, Gaussian smearing of 0.01 eV and a dipole correction. Each gas is one molecule in a box, at the same cutoff. Structures were converged on r²SCAN+rVV10's own forces, to 0.03 eV/Å unless a doubt says otherwise, by our optimiser, in which a learned potential only chooses the next point. Each energy is then a single point with a search for lower electronic states, magnetic ones included. The values in HSE06-D3(BJ), rev-vdW-DF2 and RPBE are such single points on r²SCAN+rVV10's structures, and not those methods' own minima or saddles. RPBE has no dispersion term, so can put a state that dispersion binds, as it does a large adsorbed molecule, far too high.", "search": "Paths were searched with the potential PET-MAD (PET-MAD-S 1.6, learned from r²SCAN without spin), with D3(BJ) added. From 1 choice of reacting atoms it relaxed 80 poses with the bonds half made, tried to climb from 16 of them to saddles, and drove the bonds from 26 other starts, and found 0 paths. One of the lowest paths was then tried in DFT. Each saddle has a negative curvature in DFT, and was followed down on both sides. A lower path, or another reaction altogether, may exist. Any barrier between the gas and the path's start wasn't searched for in DFT. Beside those counts, a second search from 40 new starts, with another learned potential, offered DFT one further path. The path that is given came from it. The lowest product was also sought by a second search, from new starts.", "clusters": "A value “on a cluster” is the slab's in HSE06-D3(BJ), plus the named method's less HSE06-D3(BJ)'s on H9BCl3Si4, which is cut from each structure around the reacting atoms, with H on its 9 cut bonds. A gas is its own cluster. Those runs are the DFT code's, all-electron and scalar-relativistic, with the functionals in x2c-TZVPPall with added diffuse functions, and with no counterpoise correction. CCSD(T) is on restricted Hartree–Fock orbitals, with a frozen core and frozen natural orbitals, in x2c-TZVPPall, and MP2 adds the step to x2c-QZVPPall with diffuse functions, without extrapolating. Whatever the cluster leaves out, such as most of a molecule's binding by dispersion, stays the hybrid's. As a test of the cut, the change from r²SCAN+rVV10 to HSE06-D3(BJ) in the barrier differs by 0.08 eV between cluster and slab, or 8% of that value.", "zero_point_terms": "They are harmonic, from the vibrations of 8 atoms at and around the reacting bonds, with all the others held.", "warnings": "The optimiser's points go through the program's interface for dynamics, which can warn of a trajectory's energy whenever the search jumps to an unrelated structure. A real change of electronic state at a given structure shows against its single point, and is then listed as a doubt."}, "known_errors": ["For five abstractions of H from silanes and germane by H or Br atoms in the gas, whose measured activation energies are 0.03 to 0.22 eV, r²SCAN+rVV10 and HSE06-D3(BJ) gave no barrier, and CCSD(T) on r²SCAN+rVV10's paths was 67% too low, so all missed our mark.", "In a random 44 steps with a whole barrier, a harder search from another seed moved that by a mean 0.04 eV (3%), and lowered no highest saddle by over 0.05 eV, but in two it found only a barrier 0.3 or 0.5 eV (5 or 48%) higher. Of eight with a partial or stray path, it lowered one by 1.05 eV (75% of those barriers' mean). Of 11 with no barrier, it gave a saddle in one. ", "Energies are electronic ones, extrapolated to no smearing, with no zero-point, thermal or entropy terms and no spin–orbit coupling. They hold for this slab and coverage, and the slab's size wasn't varied for this case."], "doubts": ["Semilocal DFT spreads an unpaired electron too widely, which usually lowers a radical's barriers, and can remove them."], "reacting_bonds": {"mechanism_searched": "The reacting Si atom takes Cl from the molecule, whose rest leaves as a radical.", "site_and_mechanism": "directly", "bonds_to_form": ["Si49–Cl81"], "bonds_to_break": ["Cl81–B80"]}, "outcome": "One saddle was found on the path. The step's largest rise is from the path's start to the products apart.", "values": [{"quantity": "barrier", "definition": "The energy of the saddle less that of the path's start.", "eV": {"r²SCAN+rVV10": 1.0, "CCSD(T) on a cluster": 1.24, "HSE06-D3(BJ)": 1.15, "rev-vdW-DF2": 1.01, "RPBE": 1.19, "ωB97M-V on a cluster": 1.28}, "agreement": "The slab's 3 methods with dispersion span 0.15 eV, or 15% of r²SCAN+rVV10's value.", "zero_point_term_to_add_eV": {"r²SCAN+rVV10": -0.03}}, {"quantity": "saddle's energy from the gas", "definition": "The energy of the saddle less that of the reactants apart. It's negative where the saddle lies below the gas's level.", "eV": {"r²SCAN+rVV10": 0.7, "CCSD(T) on a cluster": 0.91, "HSE06-D3(BJ)": 0.77, "rev-vdW-DF2": 0.71, "RPBE": 1.32, "ωB97M-V on a cluster": 0.93}, "agreement": "The slab's 3 methods with dispersion agree on the sign, and span 0.07 eV, or 10% of r²SCAN+rVV10's value. RPBE, without dispersion, has the same sign as r²SCAN+rVV10.", "zero_point_term_to_add_eV": {"r²SCAN+rVV10": -0.03}}, {"quantity": "reverse barrier", "definition": "The energy of the saddle less that of the path's end.", "eV": {"r²SCAN+rVV10": 0.08, "CCSD(T) on a cluster": 0.24, "HSE06-D3(BJ)": 0.13, "rev-vdW-DF2": 0.0, "RPBE": 0.12, "ωB97M-V on a cluster": 0.23}, "agreement": "The slab's 3 methods with dispersion span 0.13 eV.", "zero_point_term_to_add_eV": {"r²SCAN+rVV10": 0.0}}, {"quantity": "largest rise", "definition": "Each method's own largest rise from one state to a later one, between the reactants and the products, among the states that it calculated. In r²SCAN+rVV10 it's from the path's start to the products apart.", "eV": {"r²SCAN+rVV10": 1.15, "CCSD(T) on a cluster": 1.24, "HSE06-D3(BJ)": 1.29, "rev-vdW-DF2": 1.23, "RPBE": 1.32, "ωB97M-V on a cluster": 1.28}, "agreement": "The slab's 3 methods with dispersion span 0.14 eV, or 12% of r²SCAN+rVV10's value.", "zero_point_term_to_add_eV": {"r²SCAN+rVV10": -0.05}}, {"quantity": "adsorption energy", "definition": "The energy of the path's start less that of the reactants apart. It's negative where the gas binds, before it reacts. Only places near the reacting sites were searched.", "eV": {"r²SCAN+rVV10": -0.3, "CCSD(T) on a cluster": -0.33, "HSE06-D3(BJ)": -0.39, "rev-vdW-DF2": -0.31, "RPBE": 0.14, "ωB97M-V on a cluster": -0.35}, "agreement": "The slab's 3 methods with dispersion agree on the sign, and span 0.09 eV, or 30% of r²SCAN+rVV10's value. RPBE, without dispersion, has the opposite sign to r²SCAN+rVV10.", "zero_point_term_to_add_eV": {"r²SCAN+rVV10": 0.01}}, {"quantity": "reaction energy", "definition": "The energy of the products apart less that of the reactants apart. It's negative where the step releases energy. The surface after was relaxed from this path's end, and may not be in its lowest form.", "eV": {"r²SCAN+rVV10": 0.85, "CCSD(T) on a cluster": 0.91, "HSE06-D3(BJ)": 0.91, "rev-vdW-DF2": 0.92, "RPBE": 1.09, "ωB97M-V on a cluster": 0.94}, "agreement": "The slab's 3 methods with dispersion agree on the sign, and span 0.07 eV, or 8% of r²SCAN+rVV10's value. RPBE, without dispersion, has the same sign as r²SCAN+rVV10.", "zero_point_term_to_add_eV": {"r²SCAN+rVV10": -0.04}}, {"quantity": "reaction energy before anything leaves", "definition": "The energy of the path's end less that of the reactants apart.", "eV": {"r²SCAN+rVV10": 0.62, "CCSD(T) on a cluster": 0.67, "HSE06-D3(BJ)": 0.64, "rev-vdW-DF2": 0.7, "RPBE": 1.2, "ωB97M-V on a cluster": 0.7}, "agreement": "The slab's 3 methods with dispersion agree on the sign, and span 0.08 eV, or 13% of r²SCAN+rVV10's value. RPBE, without dispersion, has the same sign as r²SCAN+rVV10.", "zero_point_term_to_add_eV": {"r²SCAN+rVV10": -0.02}}, {"quantity": "desorption energy of what leaves", "definition": "The energy of the products apart less that of the path's end. It includes the surface's relaxation afterwards, and no barrier to it was searched for.", "eV": {"r²SCAN+rVV10": 0.23, "CCSD(T) on a cluster": 0.24, "HSE06-D3(BJ)": 0.27, "rev-vdW-DF2": 0.22, "RPBE": -0.12, "ωB97M-V on a cluster": 0.23}, "agreement": "The slab's 3 methods with dispersion agree on the sign, and span 0.05 eV, or 22% of r²SCAN+rVV10's value. RPBE, without dispersion, has the opposite sign to r²SCAN+rVV10.", "zero_point_term_to_add_eV": {"r²SCAN+rVV10": -0.02}}], "rate_constants": {"about": "log₁₀ of rates in s⁻¹ over one saddle at one site, by harmonic transition-state theory. Each takes its method's energies, and r²SCAN+rVV10's quantum vibrations of the atoms that the zero-point terms cover, with those under 50 cm⁻¹ raised to that. The spread is that of the methods with dispersion. It isn't the whole error, since tunnelling, other paths, anharmonic motion and the other atoms' entropy are left out. None is given where a barrier is too low for the theory, or from a molecule that the method binds by under 3kT. They haven't been checked against measurements, and aren't rates of growth or etching.", "tables": [{"of": "From the gas over the saddle. It's for a free site and an ideal gas at 1 Torr, and holds while adsorbed molecules mostly desorb again. None is given where they would mostly fill the site. The products lie above this saddle, so the whole step can be far slower.", "rates": [{"celsius": 25, "log10_per_second": {"r²SCAN+rVV10": -10.2, "CCSD(T) on a cluster": -13.7, "HSE06-D3(BJ)": -11.4, "rev-vdW-DF2": -10.3, "RPBE": -20.8, "ωB97M-V on a cluster": -14.2}, "spread_in_decades": 4.0}, {"celsius": 250, "log10_per_second": {"r²SCAN+rVV10": -4.8, "CCSD(T) on a cluster": -6.8, "HSE06-D3(BJ)": -5.4, "rev-vdW-DF2": -4.9, "RPBE": -10.8, "ωB97M-V on a cluster": -7.0}, "spread_in_decades": 2.2}, {"celsius": 600, "log10_per_second": {"r²SCAN+rVV10": -1.7, "CCSD(T) on a cluster": -2.9, "HSE06-D3(BJ)": -2.1, "rev-vdW-DF2": -1.7, "RPBE": -5.3, "ωB97M-V on a cluster": -3.0}, "spread_in_decades": 1.3}]}, {"of": "From the path's start over the saddle. The molecule can desorb instead, so this doesn't rank gases by how readily they react. The products lie above this saddle, so the whole step can be far slower.", "rates": [{"celsius": 25, "log10_per_second": {"r²SCAN+rVV10": -3.9, "CCSD(T) on a cluster": -7.9, "HSE06-D3(BJ)": -6.5, "rev-vdW-DF2": -4.1, "RPBE": null, "ωB97M-V on a cluster": -8.6}, "spread_in_decades": 4.7}, {"celsius": 250, "log10_per_second": {"r²SCAN+rVV10": 3.2, "CCSD(T) on a cluster": 0.9, "HSE06-D3(BJ)": 1.8, "rev-vdW-DF2": 3.1, "RPBE": null, "ωB97M-V on a cluster": 0.6}, "spread_in_decades": 2.6}, {"celsius": 600, "log10_per_second": {"r²SCAN+rVV10": 7.0, "CCSD(T) on a cluster": 5.7, "HSE06-D3(BJ)": 6.2, "rev-vdW-DF2": 7.0, "RPBE": null, "ωB97M-V on a cluster": 5.4}, "spread_in_decades": 1.6}]}, {"of": "Backwards from the path's end over the saddle. The molecule can desorb instead, so this doesn't rank gases by how readily they react.", "rates": [{"celsius": 25, "log10_per_second": {"r²SCAN+rVV10": 10.9, "CCSD(T) on a cluster": 8.1, "HSE06-D3(BJ)": 10.0, "rev-vdW-DF2": null, "RPBE": null, "ωB97M-V on a cluster": 8.2}}, {"celsius": 250, "log10_per_second": {"r²SCAN+rVV10": 11.4, "CCSD(T) on a cluster": 9.8, "HSE06-D3(BJ)": 10.9, "rev-vdW-DF2": null, "RPBE": null, "ωB97M-V on a cluster": 9.9}}, {"celsius": 600, "log10_per_second": {"r²SCAN+rVV10": null, "CCSD(T) on a cluster": null, "HSE06-D3(BJ)": 11.3, "rev-vdW-DF2": null, "RPBE": null, "ωB97M-V on a cluster": null}}]}]}, "notes": ["A separate search over sites and conformers found no product of this equation alone that lies more than 0.05 eV below this path's."], "states": {"about": "All of these are r²SCAN+rVV10's, unless a key names another method. An atom's number is its place in the cell, and a bonded neighbour is any atom within about 1.3 times the sum of the covalent radii, which at a saddle can be a mere contact. Energies count from the surface before the step, with any arriving gas far away. An imaginary wavenumber is from DFT's curvature along a direction that the optimiser's model gave, so its size is a lower limit. Bader's charges are left out where their basins were doubtful, and on a slab with covalent bonds between like atoms, where their signs can mislead. Löwdin's are on another scale, and are too positive by the electrons that their orbitals miss, as their mean shows. Atoms' moments are Hirshfeld's. A slab's gap and edges are those of the whole thin slab at its k-points, surface states and underside included, so they aren't the material's own. Those points omit Γ, so they can overstate even the slab's gap, and serve only to compare states. Where a molecule has no bound empty level, its LUMO is a state of its box. The dipole is the whole cell's, and is positive where its positive end is on top.", "in_order": [{"state": "the surface before the step", "is": "a minimum", "bonded_neighbours_Å": {"Si49": "Si41 2.34, Si48 2.34, Si52 2.40"}, "loewdin_charges_e": {"Si49": 0.06, "mean of all atoms": 0.04}, "moments_muB": {"cell": 1.0, "Si49": 0.6}, "gap_eV": {"r²SCAN+rVV10": 1.13, "HSE06-D3(BJ)": 1.47}, "band_edges_from_the_vacuum_eV": {"r²SCAN+rVV10": {"highest_filled": -6.07, "lowest_empty": -4.94}, "HSE06-D3(BJ)": {"highest_filled": -6.31, "lowest_empty": -4.85}}, "dipole_e_Å": -0.62}, {"state": "the arriving gas", "is": "a molecule of BCl₃", "lengths_Å": {"Cl81–B80": 1.74}, "bonded_neighbours_Å": {"B80": "Cl81 1.74, Cl82 1.74, Cl83 1.74", "Cl81": "B80 1.74"}, "loewdin_charges_e": {"B80": 0.2, "Cl81": 0.01, "mean of all atoms": 0.06}, "homo_lumo_gap_eV": {"r²SCAN+rVV10": 5.6, "HSE06-D3(BJ)": 6.52}}, {"state": "the path's start", "is": "a minimum", "energy_eV": -0.3, "lengths_Å": {"Si49–Cl81": 3.49, "Cl81–B80": 1.75}, "bonded_neighbours_Å": {"Si49": "Si48 2.34, Si41 2.34, Si52 2.39", "B80": "Cl83 1.74, Cl82 1.74, Cl81 1.75", "Cl81": "B80 1.75"}, "loewdin_charges_e": {"Si49": 0.05, "B80": 0.18, "Cl81": 0.02, "mean of all atoms": 0.04}, "moments_muB": {"cell": 1.0, "Si49": 0.55}, "gap_eV": {"r²SCAN+rVV10": 1.05, "HSE06-D3(BJ)": 1.38}, "dipole_e_Å": -0.57}, {"state": "the saddle", "is": "a saddle", "energy_eV": 0.7, "lengths_Å": {"Si49–Cl81": 2.15, "Cl81–B80": 2.34}, "angles_deg": {"B80–Cl81–Si49": 140}, "imaginary_wavenumber_per_cm": 208, "bonded_neighbours_Å": {"Si49": "Cl81 2.15, Si41 2.35, Si48 2.35, Si52 2.41", "B80": "Cl82 1.73, Cl83 1.73, Cl81 2.34", "Cl81": "Si49 2.15, B80 2.34"}, "loewdin_charges_e": {"Si49": 0.28, "B80": 0.06, "Cl81": -0.09, "mean of all atoms": 0.04}, "moments_muB": {"cell": 1.0, "B80": 0.52}, "gap_eV": {"r²SCAN+rVV10": 0.44, "HSE06-D3(BJ)": 0.75}, "dipole_e_Å": -0.66}, {"state": "the path's end", "is": "a minimum", "energy_eV": 0.62, "lengths_Å": {"Si49–Cl81": 2.07, "Cl81–B80": 3.08}, "bonded_neighbours_Å": {"Si49": "Cl81 2.07, Si48 2.35, Si41 2.35, Si52 2.42", "B80": "Cl83 1.72, Cl82 1.72", "Cl81": "Si49 2.07"}, "loewdin_charges_e": {"Si49": 0.36, "B80": 0.05, "Cl81": -0.18, "mean of all atoms": 0.04}, "moments_muB": {"cell": 1.0, "B80": 0.7, "Cl82": 0.12, "Cl83": 0.12}, "gap_eV": {"r²SCAN+rVV10": 0.71, "HSE06-D3(BJ)": 1.28}, "dipole_e_Å": -0.69}, {"state": "the surface after the step", "is": "a minimum", "lengths_Å": {"Si49–Cl81": 2.06}, "bonded_neighbours_Å": {"Si49": "Cl81 2.06, Si48 2.36, Si41 2.36, Si52 2.42", "Cl81": "Si49 2.06"}, "loewdin_charges_e": {"Si49": 0.37, "Cl81": -0.2, "mean of all atoms": 0.04}, "gap_eV": {"r²SCAN+rVV10": 1.5, "HSE06-D3(BJ)": 1.95}, "band_edges_from_the_vacuum_eV": {"r²SCAN+rVV10": {"highest_filled": -6.22, "lowest_empty": -4.71}, "HSE06-D3(BJ)": {"highest_filled": -6.55, "lowest_empty": -4.6}}, "dipole_e_Å": -0.66}, {"state": "the leaving gas", "is": "a molecule of BCl₂", "bonded_neighbours_Å": {"B80": "Cl83 1.72, Cl82 1.72"}, "loewdin_charges_e": {"B80": 0.08, "mean of all atoms": 0.06}, "moments_muB": {"molecule": 1.0, "B80": 0.74, "Cl82": 0.13, "Cl83": 0.13}, "homo_lumo_gap_eV": {"r²SCAN+rVV10": 2.77, "HSE06-D3(BJ)": 3.63}}]}, "structures": {"about": "Positions in Å of the reacting groups and the atoms that hold them, with the vacuum along +z. The minima and saddles are r²SCAN+rVV10's. The slab is periodic in its plane, so two bonded atoms may be printed a cell apart.", "the path's start": "Si41 4.14 6.73 13.72; Si48 1.42 4.01 13.72; Si49 3.23 4.93 14.88; Si52 4.92 3.24 14.93; B80 3.61 4.54 19.27; Cl81 2.60 5.55 18.26; Cl82 5.16 5.12 19.78; Cl83 3.03 2.99 19.78", "the saddle": "Si41 4.14 6.73 13.72; Si48 1.42 4.01 13.72; Si49 3.23 4.93 14.92; Si52 4.93 3.22 14.93; B80 3.36 4.80 19.13; Cl81 2.75 5.41 16.96; Cl82 4.95 5.38 19.47; Cl83 2.77 3.21 19.48", "the path's end": "Si41 4.14 6.73 13.72; Si48 1.42 4.01 13.72; Si49 3.22 4.93 14.92; Si52 4.93 3.22 14.93; B80 3.56 4.59 19.68; Cl81 2.70 5.45 16.85; Cl82 5.20 5.12 19.73; Cl83 3.03 2.95 19.72"}, "run_times": ["r²SCAN+rVV10 relaxation, with the learned potential PET-MAD choosing the steps, 8 runs (79 to 83 atoms): 70 to 565 s each on 16 vCPUs (AMD EPYC, AMD EPYC 9755, Intel Xeon, Intel Xeon 6975P-C).", "r²SCAN+rVV10 single point, with a search for lower electronic states, 11 runs (79 to 83 atoms): 66 to 325 s each on 16 vCPUs (AMD EPYC, Intel Xeon).", "search for the step's paths with the learned potential PET-MAD and D3(BJ) (83 atoms): 1,527 s on 16 vCPUs (Intel Xeon).", "starts for a second search with the learned potential PET-MAD and D3(BJ) (83 atoms): 166 s on 8 vCPUs (Intel Xeon).", "searches for saddles and their ends with a learned potential, and not DFT (83 atoms): 16 s on one shared H100.", "single points on a second search's paths with the learned potential PET-MAD and D3(BJ) (83 atoms): 29 s on 4 vCPUs (Intel Xeon).", "r²SCAN+rVV10 relaxation of a molecule in the DFT code, with the learned potential PET-MAD choosing the steps, 2 runs (3 to 4 atoms): 16 to 90 s each on 8 vCPUs (AMD EPYC, Intel Xeon).", "r²SCAN+rVV10 single point of a molecule in the DFT code, with a search for lower electronic states, 2 runs (3 to 4 atoms): 25 to 50 s each on 8 vCPUs (Intel Xeon).", "r²SCAN+rVV10 search for saddles and their ends in the DFT code, with the learned potential PET-MAD choosing the steps (83 atoms): 1,393 s on 16 vCPUs (AMD EPYC 9755).", "search for the lowest product with the learned potential PET-MAD and D3(BJ) (83 atoms): 140 s on 16 vCPUs (AMD EPYC).", "first guesses at the step's saddles with the learned potential PET-MAD and D3(BJ) (83 atoms): 243 s on 16 vCPUs (AMD EPYC).", "relaxations with a learned potential, and not DFT (80 atoms): 12 s on one shared H100.", "checks of the proposed structures with the learned potential PET-MAD and D3(BJ) (83 atoms): 19 s on 8 vCPUs (AMD EPYC).", "rev-vdW-DF2 single point of a molecule in the DFT code, with a search for lower electronic states, 2 runs (3 to 4 atoms): 15 to 28 s each on 8 vCPUs (AMD EPYC, Intel Xeon).", "RPBE single point of a molecule in the DFT code, with a search for lower electronic states, 2 runs (3 to 4 atoms): 6 to 20 s each on 8 vCPUs (AMD EPYC, Intel Xeon).", "HSE06-D3(BJ) single point of a molecule in the DFT code, with a search for lower electronic states, 2 runs (3 to 4 atoms): 12 to 33 s each on 8 vCPUs (AMD EPYC, Intel Xeon).", "rev-vdW-DF2 single point, with a search for lower electronic states (79 atoms): 71 s on 16 vCPUs (AMD EPYC).", "RPBE single point, with a search for lower electronic states (79 atoms): 48 s on 16 vCPUs (AMD EPYC).", "HSE06-D3(BJ) single point, with a search for lower electronic states (79 atoms): 17 s on one H200.", "rev-vdW-DF2 single points on 4 structures in the DFT code, with a search for lower electronic states (83 atoms): 257 s on 16 vCPUs (AMD EPYC).", "RPBE single points on 4 structures in the DFT code, with a search for lower electronic states (83 atoms): 614 s on 16 vCPUs (Intel Xeon).", "HSE06-D3(BJ) single points on 4 structures in the DFT code, with a search for lower electronic states (83 atoms): 1,132 s on 16 vCPUs (AMD EPYC).", "r²SCAN+rVV10 force constants by finite differences in the DFT code, 5 runs (79 to 83 atoms): 251 to 1,701 s each on 16 vCPUs (AMD EPYC, Intel Xeon).", "r²SCAN+rVV10 force constants by finite differences in the DFT code, 2 runs (3 to 4 atoms): 62 to 114 s each on 8 vCPUs (AMD EPYC, Intel Xeon).", "single points of a molecule or a capped cluster in HSE06-D3(BJ), ωB97M-V, r²SCAN+rVV10, in a triple-zeta basis, in the DFT code, 7 runs (3 to 17 atoms): 4 to 31 s each on 8 vCPUs (AMD EPYC, Intel Xeon).", "CCSD(T) of a molecule or a capped cluster in a triple-zeta basis, with MP2 in a quadruple-zeta one, in the DFT code, 4 runs (3 to 14 atoms): 7 to 158 s each on 8 vCPUs (AMD EPYC).", "CCSD(T) of a molecule or a capped cluster in a triple-zeta basis, with MP2 in a quadruple-zeta one, in the DFT code, 3 runs (17 atoms): 161 to 368 s each on 16 vCPUs (AMD EPYC, Intel Xeon)."]}